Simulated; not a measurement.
{"formula": "YAuAl", "space_group": "P-6m2", "property": "electric field gradients and quadrupole couplings", "method": {"name": "r²SCAN", "program": "dft", "known_error": "These runs use's own PAW data, which differ from the ground state's."}, "notes": ["The gradients are for atoms at rest. Vzz is the tensor's principal value of largest size. A coupling is the size of eQVzz/h, for the isotope's tabulated quadrupole moment Q (Stone, IAEA, INDC(NDS)-0833, 2021). A site's number counts its element's sites in the structure's order.", "Spin–orbit coupling is left out, which can move the gradients at and beside Au. In our tests it moved some heavy elements' by next to nothing, and Bi's in Bi₂Se₃ by over half."], "caution": "Some of these results are doubtful; see the notes after them.", "values": {"sites": {"Y1": {"Vzz_1e21_V_per_m2": -3.83, "asymmetry": 0.0}, "Y2": {"Vzz_1e21_V_per_m2": null}, "Au": {"Vzz_1e21_V_per_m2": 43.8, "asymmetry": 0.0, "Vzz_axis": "along c", "isotope": "197Au", "quadrupole_coupling_size_MHz": 579, "highest_NQR_line_MHz": 289}, "Al": {"Vzz_1e21_V_per_m2": 3.05, "asymmetry": 0.0, "isotope": "27Al", "quadrupole_coupling_size_MHz": 10.8, "highest_NQR_line_MHz": 3.24}}}, "structure": {"cell": {"a": 4.512, "c": 7.201}, "sites": [["Y", "1a", 0, 0, 0], ["Y", "1b", 0, 0, 0.5], ["Au", "2h", "1/3", "2/3", 0.2439], ["Al", "2i", "2/3", "1/3", 0.2755]], "relaxed_in": "r²SCAN", "starting_structure": "a calculated one from the Alexandria database"}, "ground_state": {"method": "r²SCAN", "program": "dft", "energy_above_hull_meV_per_atom": 38, "magnetic_order": "none"}, "notes_on_the_results": {"notes": ["In 10²¹ V/m², Vzz comes out as −0.09 (asymmetry 0.00) at Y2. That isn't given as a value, since it changes much with the k-points.", "By Löwdin's projections in the DFT code, Au's d orbitals hold 9.56 electrons, and dxy + dx²−y² − (dxz + dyz)/2 − dz² is −0.08, with z along the axis of Vzz. These counts move charge from anions to cations, so they compare only between sites with like neighbours, and to about 0.03 electron. A positive imbalance makes Vzz more positive, but uneven p orbitals, which aren't counted, often outweigh it.", "The gradient at Au is less sure than the known error says. Those of linear gold(I) were 11 to 38% too small, and those of square-planar gold(III) up to 1.9 mm/s off, most of all where the measured one is near zero.", "At Y1 and Al, a coarser mesh of k-points may change the gradient by up to a quarter, or by 0.04 × 10²¹ V/m² where it is small.", "The remaining notes are on the crystal's structure and ground state.", "The crystal lies 38 meV per atom above another structure of this formula, one from the Materials Project in space group Pnma."]}, "run_times": {"this_property": ["r²SCAN single point with electric field gradients (6 atoms, 3,888 k-points): 54 s on 4 vCPUs (Intel Xeon).", "r²SCAN single point with electric field gradients on a coarser k-mesh as a check (6 atoms, 1,764 k-points): 23 s on 4 vCPUs (Intel Xeon).", "r²SCAN single point (6 atoms, 847 k-points): 20 s on 4 vCPUs (Intel Xeon).", "Together these used 6.5 vCPU-minutes."]}}